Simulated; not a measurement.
{"formula": "AcZn3N3", "space_group": "P6_3/m", "property": "Bader charges", "method": {"name": "r²SCAN, with Bader's analysis of the density", "program": "our DFT code", "known_error": "In our tests on over 100 crystals, our DFT code's and VASP's mean charges of an element differed by 0.01 e in the median, and by about 0.3 e at most, in perchlorates, where our DFT code's match a calculation with all the electrons."}, "notes": ["A Bader charge is not an oxidation state: in a salt it's usually smaller, and in an alloy it also counts how the atoms share the space.", "Our own script averages the atoms' charges, and gives any maximum of the density on a bond between two like atoms of a non-metal or metalloid to those atoms.", "The values leave out spin–orbit coupling."], "structure": {"cell": {"a": 8.567, "c": 3.372}, "sites": [["Zn", "6h", 0.2981, 0.011, 0.25], ["Ac", "2c", "1/3", "2/3", 0.25], ["N", "6h", 0.3996, 0.2733, 0.25]], "relaxed_in": "r²SCAN", "starting_structure": "a calculated one from the Alexandria database"}, "values": {"mean_charges_e": {"Zn": 0.94, "Ac": 2.03, "N": -1.62}, "mean_basin_volumes_Å3": {"Zn": 13.9, "Ac": 21.0, "N": 14.8}}, "ground_state": {"method": "r²SCAN", "program": "our DFT code", "energy_above_hull_meV_per_atom": 0, "magnetic_order": "none"}, "notes_on_the_results": {"notes": ["The remaining notes are on the crystal's structure and ground state.", "At its size, the gap in r²SCAN is typically 20 to 40% too narrow, by our tests, and can be under half the real one."]}, "run_times": {"this_property": ["Our DFT code, r²SCAN single point with Bader charges (14 atoms, 275 k-points): 43 s on 4 vCPUs (Intel Xeon)."]}}